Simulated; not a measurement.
{"formula": "ZnVP2O7", "space_group": "P-1", "property": "magnetocrystalline anisotropy and orbital moments", "method": {"name": "r²SCAN with spin–orbit coupling, in the projected form, by second variation", "program": "dft", "known_error": "On insulators with first-row d³ or high-spin d⁵ ions in our tests, it missed the measured anisotropy by up to 0.35 meV per magnetic atom. On eight of those in the DFT code, second variation missed by up to 0.13 meV, which was half of that crystal's measured value, and gave the wrong sign for one with a tiny anisotropy. r²SCAN has no unique form for spins that can tilt. On 60 random magnets with small cells, in the DFT code but with older PAW data and coarser k-meshes, the spin–orbit part in its multicollinear form, which we trust less, differed from the projected form's by a median of 21%, and had the other sign for 6. In the projected form, second variation came within 10% of self-consistent runs for 56 of the 58 of those that had both."}, "notes": ["These values belong to the calculated collinear order, which may well not be the real one, and another order would have others.", "Spin–orbit coupling is added to the collinear state by second variation. In r²SCAN the spin moments within atomic spheres are V ±2.25 μB. This calculation leaves out the U, so its moments and gap differ from the ground state's. Without spin–orbit coupling, and on a rough k-mesh, the gap is about 1.7 eV.", "The anisotropy is for 0 K, and includes the dipolar energy. We haven't tested the orbital moments against measurements.", "The remaining notes are on the crystal's structure and ground state.", "In our tests on oxides, the gap in r²SCAN with a U missed measured ones by 0.5 eV on average, and was about as often too wide as too narrow.", "r²SCAN+U can choose the wrong magnetic order, or give one to a crystal that really has none."], "caution": "Some of these results are doubtful; see the notes after them.", "values": {"anisotropy_constant_MJ_per_m3": 0.034, "anisotropy_energy_meV_per_magnetic_atom": 0.026, "easy_axis": "[−0.08 1 −0.67]", "hard_axis": "[1 −0.96 −0.91]", "direction_is_clear_of_the_known_error": false, "orbital_moments_μB": {"spins along [−0.08 1 −0.67]": {"V": -0.029}, "spins along [1 0.04 0.32]": {"V": -0.026}}}, "structure": {"cell": {"a": 5.581, "b": 6.454, "c": 7.316, "alpha": 81.7, "beta": 87.41, "gamma": 71.12}, "sites": [["Zn", "2i", 0.2471, 0.152, 0.207], ["V", "2i", 0.3372, 0.6629, 0.6507], ["P", "2i", 0.1823, 0.684, 0.0935], ["P", "2i", 0.2327, 0.1977, 0.6208], ["O", "2i", 0.0543, 0.2078, 0.4655], ["O", "2i", 0.0813, 0.2798, 0.7982], ["O", "2i", 0.1014, 0.6936, 0.8941], ["O", "2i", 0.2894, 0.8625, 0.1209], ["O", "2i", 0.3456, 0.449, 0.1685], ["O", "2i", 0.3895, 0.3507, 0.5706], ["O", "2i", 0.3998, 0.9604, 0.6831]], "relaxed_in": "r²SCAN+U (U = 1 eV on V)", "starting_structure": "a calculated one from the Alexandria database"}, "ground_state": {"method": "r²SCAN+U", "program": "dft", "energy_above_hull_meV_per_atom": 20, "magnetic_order": "antiferromagnetic"}, "notes_on_the_results": {"notes": ["In the calculated order, spins are opposed in all of the V–V pairs at 3.33 Å. The real crystal's pattern can be another.", "The easiest direction comes out as [−0.08 1 −0.67]. Spins along [1 0.04 0.32] cost 0.0258 meV per magnetic atom more, and along [1 −0.96 −0.91], the hardest, 0.0422. The barrier between the first two is K = 0.0336 MJ/m³, to within about 0.0004 from the k-points and their smearing. K is less than semilocal functionals usually miss by in an insulator, so which direction is easier isn't settled.", "In meV per magnetic atom, the energy along [1 0.04 0.32] less that along [−0.08 1 −0.67] is made of +0.0312 from spin–orbit coupling in second variation and −0.0054 from the dipolar fields between the atoms (without a sample's shape). Half the change in each element's spin–orbit energy is Zn −0.0002, V +0.0321, P −0.0003, O −0.0002. That splits what two elements cause together equally between them, and would add up to the first part if second order were exact.", "Orbital moments are means over a site's atoms, projected on orthogonalised (Löwdin) atomic orbitals, in second variation, and positive where parallel to the atom's spin.", "The dipolar part is summed over the spin density of the run without spin–orbit coupling. It leaves out each atom's field on itself, taking an atom to be all the points that lie nearest to it. With touching spheres as the atoms, it would be +0.0011 meV per magnetic atom, in place of −0.0054.", "In its projected form, r²SCAN sees the spin density only along the direction that is being tested, so a tilt of the spins away from that direction has no exchange field.", "The finest k-mesh has 384 points, with a smearing of 0.05 eV. The directions are compared by their free energies at that smearing. The PAW data and the cutoff, of 594 eV, are the defaults of the DFT code.", "The remaining notes are on the crystal's structure and ground state.", "Another structure of this formula, one from the Materials Project in space group P2_1/c, lies 6 meV per atom below the crystal."]}, "run_times": {"this_property": ["r²SCAN single point (22 atoms, 48 k-points, spin-polarised): 60 s on 4 vCPUs (Intel Xeon).", "NumPy and SciPy, dipolar sum over the spin density: 19 s on 4 vCPUs (Intel Xeon).", "r²SCAN single point with force-theorem magnetic anisotropy, continued from the converged state (22 atoms, 48 k-points, 384-point k-mesh for the non-self-consistent bands, spin-polarised): 11 min on 4 vCPUs (Intel Xeon).", "Together these used 48 vCPU-minutes."]}}